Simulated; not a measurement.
{"formula": "Rb2CdHf3O8", "space_group": "R3m", "property": "orbital make-up of the electronic states", "method": {"name": "r²SCAN, with Löwdin's projections of the states", "program": "our DFT code", "known_error": "In our tests on 61 crystals, our DFT code and VASP agreed within 0.05 eV on a centre and 1 point on a share nine times in ten, but another choice of orbitals often changes a share by 10 to 60% of itself, and typically moves a centre by 0.1 eV, or by 0.3 for an early metal's d and 0.7 for a metal's p."}, "notes": ["Our DFT code projects the states on free atoms' orbitals, made orthogonal by Löwdin's method, and our own script averages over energy, so counts and shares are approximate.", "A shell's centre is the mean energy of the middle 80% of its filled states, over all its element's atoms, and its marks are the means around their 10% and 90% points. Its count includes its share of the bonds, so a formally empty shell has one too.", "What a shell has below the lowest energy that is counted, as in the 2s bands of N, O and F, is left out, so its count can be short.", "In our tests against measurement (in arXiv:1505.05245 and arXiv:2007.11150), r²SCAN put the d states of Zn and Cd 1.6 to 3.2 eV too high.", "Energies are from the valence-band top, and states are counted down to −12 eV, or −17 for Rb 4p and Cd 4d. A shell may have gaps between its marks, so its centre is a mean and needn't be a level. Weight in a distant band can pull a mark far out, and the centre too.", "The shares of the highest filled and the lowest empty state are means over any states that are degenerate with them. Those within 0.3 eV can differ, since a flatter band nearby can outweigh that state.", "These states are calculated without spin–orbit coupling, which would split Hf 5d and Rb 4p.", "The remaining notes are on the crystal's structure and ground state.", "The gap in r²SCAN is typically 20 to 30% too narrow, by our tests."], "caution": "Some of these results are doubtful; see the notes after them.", "values": {"filled_shells": {"Rb 4p": {"electrons_per_atom": 6.0, "centre_eV": -9.45, "lower_mark_eV": -9.8, "upper_mark_eV": -9.2}, "Cd 4d": {"electrons_per_atom": 9.9, "centre_eV": -6.35, "lower_mark_eV": -6.5, "upper_mark_eV": -4.7}, "Hf 5d": {"electrons_per_atom": 1.7, "centre_eV": -3.03, "lower_mark_eV": -4.3, "upper_mark_eV": -1.6}, "O 2p": {"electrons_per_atom": 5.0, "centre_eV": -1.97, "lower_mark_eV": -3.7, "upper_mark_eV": -0.5}}, "shares_within_0.3_eV_of_the_valence_band_top_percent": {"O 2p": 88, "Cd 4d": 8, "Hf 5d": 2, "the rest": 2}, "shares_within_0.3_eV_of_the_conduction_band_bottom_percent": {"O 2p": 6, "Hf 5d": 3, "the rest": 90}, "shares_of_the_highest_filled_state_percent": {"O 2p": 91, "Cd 4d": 7, "the rest": 2}, "shares_of_the_lowest_empty_state_percent": {"O 2p": 4, "Hf 5d": 3, "the rest": 93}}, "structure": {"cell": {"a": 6.499, "c": 20.436}, "sites": [["Rb", "3a", 0, 0, 0], ["Rb", "3a", 0, 0, 0.3542], ["Cd", "3a", 0, 0, 0.5233], ["Hf", "9b", 0.1664, 0.8336, 0.8329], ["O", "3a", 0, 0, 0.2183], ["O", "3a", 0, 0, 0.7821], ["O", "9b", 0.1557, 0.8443, 0.1172], ["O", "9b", 0.1858, 0.8142, 0.5544]], "relaxed_in": "r²SCAN", "starting_structure": "a calculated one from the Alexandria database"}, "ground_state": {"method": "r²SCAN", "program": "our DFT code", "energy_above_hull_meV_per_atom": 69, "magnetic_order": "none"}, "notes_on_the_results": {"notes": ["The highest energy at which Rb 4p holds most of the states is −9.14 eV, and the next band begins 2.65 eV above that.", "The rest of the states lies in shells that aren't named, such as most elements' outer s, or in no orbital, as between the atoms. At the conduction-band bottom it is so large that the named shells are a poor description. Most metals' empty p shells aren't projected on, so their neighbours' counts and shares take in part of that weight."]}, "run_times": {"this_property": ["Our DFT code, r²SCAN single point with density of states (14 atoms, 5×5×5 k-mesh, 10×10×10 k-mesh for the density of states): 47 s on 16 vCPUs (Intel Xeon)."]}}